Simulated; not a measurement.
{"formula": "Ca2MnReO6", "space_group": "P2_1/c", "property": "band gap", "method": {"name": "HSE06, without phonons or spin–orbit coupling", "program": "dft", "known_error": "In our tests on 44 magnetic insulators of 3d metals, HSE06 missed the measured gap, mostly an edge of absorption, by 0.7 eV on average, and was usually too wide."}, "notes": ["The least direct gap is taken within one spin.", "HSE06's band edges were sought on its k-mesh, at points where the ground state's bands lie at or near their edges, and where its own levels pointed to a narrower gap. So a place that symmetry doesn't fix is usually taken from those bands, and is only rough.", "HSE06 with spin–orbit coupling isn't set up here for magnets.", "Spin–orbit coupling, which is left out, may change this gap.", "An atomic sphere holds only a third to three quarters of a 4d or 5d ion's spin.", "Coordinates of k are in the reciprocal axes of the conventional cell.", "The remaining notes are on the crystal's structure and ground state.", "The magnetic orders were compared without spin–orbit coupling, which is strong on Re, and can change which is lowest.", "r²SCAN+U can choose the wrong magnetic order, or give one to a crystal that really has none."], "caution": "Some of these results are doubtful; see the notes after them.", "structure": {"cell": {"a": 5.428, "b": 5.632, "c": 9.424, "beta": 124.38}, "sites": [["Ca", "4e", 0.2318, 0.0595, 0.7444], ["Mn", "2a", 0, 0, 0], ["Re", "2d", 0.5, 0, 0.5], ["O", "4e", 0.1596, 0.1872, 0.4519], ["O", "4e", 0.2741, 0.7207, 0.4467], ["O", "4e", 0.3585, 0.0349, 0.2602]], "relaxed_in": "r²SCAN+U (U = 1.7 eV on Mn)", "starting_structure": "a calculated one from the Materials Project"}, "values": {"band_gap_eV": 1.15, "gap_type": "indirect", "valence_top_at": "zone-boundary point k = (0.5, 0, 0)", "conduction_bottom_at": "Γ", "least_direct_gap_eV": 1.37, "least_direct_gap_at": "near k = (0.1, 0, 0.32)", "band_gap_with_spin_orbit_eV": null, "sizes_of_the_largest_moments_within_atomic_spheres_μB": {"Mn": 4.14, "Re": 0.37}}, "measured": ["Measured: ordered moment 4.35 μB (monoclinic double perovskite, for Mn, 2 K, neutron powder diffraction).", "Measured: ordered moment 0.22 μB (monoclinic double perovskite, for Re, 2 K, neutron powder diffraction).", "Measured: ordered moment 4.35 μB (for Mn, at 2 K, by neutron diffraction, on a powder)."], "ground_state": {"method": "r²SCAN+U", "program": "dft", "energy_above_hull_meV_per_atom": 0, "band_gap_eV": 0.0, "band_gap_with_spin_orbit_eV": 0.0, "magnetic_order": "ferrimagnetic", "kind_of_order_is_decided_in_this_method": false}, "notes_on_the_results": {"notes": ["Both edges belong to the minority spin.", "HSE06 can hold up moments and open a false gap in a compound of a 4d or 5d metal that is really a metal, as many ruthenates and molybdates are.", "The structure was relaxed as a metal's, since r²SCAN+U leaves it no gap.", "The remaining notes are on the crystal's structure and ground state.", "The magnetic order is undecided, since the lowest states are too close to rank with confidence.", "The gap depends on the order: in r²SCAN+U and on the same k-points, another state, with opposed spins and no net moment, has a gap of 0.36 eV.", "The crystal comes out as a metal with its U, which suits insulators: a U favours moments, and an order of charges or orbitals that would open a gap can be missed."]}, "run_times": {"this_property": ["HSE06 single point with band energies, 3 runs (20 atoms, 64 k-points, spin-polarised): from 1.9 min (bands at 5 k-points) to 2.6 min (bands at 4 k-points) on 16 vCPUs (AMD EPYC), summing to 6.9 min."]}}